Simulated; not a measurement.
{"formula": "Mg2SnS4", "space_group": "Pnma", "property": "point defect", "of": {"defect": "F on S's site", "site": ["S", "8d", 0.1683, 0.5041, 0.2428]}, "method": {"name": "HSE06 supercell at one k-point, with the atoms held where r²SCAN left them after a search in PBEsol, and corrected for its size", "program": "VASP 6.6.1, with our DFT code for the band gap and the permittivities, and pydefect 0.10.1 for the correction"}, "notes": ["VASP then ran HSE06 on three of the defect's structures and on the perfect cell, with the atoms held. Those are the states that were stable in r²SCAN or might become so, and the hybrid hasn't tested any other charge. The valence-band top is the perfect cell's highest level, moved by r²SCAN's step from its k-point to the true top, and the gap of 3.2 eV is HSE06's by our DFT code. These values leave out spin–orbit coupling, which hardly changes the ground state's gap.", "Only the nearest neighbours are listed, so longer bonds may be left out.", "The remaining notes are on the crystal's structure and ground state.", "The gap in r²SCAN is typically 20 to 30% too narrow, by our tests."], "caution": "Some of these results are doubtful; see the notes after them.", "values": {"host_band_gap_eV": 3.24, "stable_charges": [1, -1], "further_charges_may_be_stable": true, "transition_levels": [{"charges": "+1/-1", "above_valence_band_eV": 1.93, "below_conduction_band_eV": 1.31}]}, "structure": {"cell": {"a": 13.011, "b": 7.541, "c": 6.242}, "sites": [["Mg", "4a", 0, 0, 0], ["Mg", "4c", 0.2306, 0.25, 0.4987], ["Sn", "4c", 0.41, 0.25, 0.9247], ["S", "4c", 0.0752, 0.25, 0.7511], ["S", "4c", 0.4078, 0.25, 0.3036], ["S", "8d", 0.1683, 0.5041, 0.2428]], "relaxed_in": "r²SCAN", "starting_structure": "a calculated one from the Materials Project"}, "ground_state": {"method": "r²SCAN", "program": "our DFT code", "energy_above_hull_meV_per_atom": 10, "magnetic_order": "none"}, "notes_on_the_results": {"notes": ["Charges from +1 to −1 were calculated, in a supercell of 56 atoms whose images lie 9.8 Å apart. There, at one mean-value k-point, away from Γ, VASP relaxed 15 defect structures with PBEsol, and then, with r²SCAN, the best at each charge that the defect held. A relaxation stops, often at its first step in the second functional, once it is predicted to gain under 4 meV more in the first or 8 meV in the second, and that gain is counted. One that runs out of steps may have up to 50 meV left. The size correction (after Kumagai and Oba) uses a static permittivity of 9.5 to 10.8 by axis. Of three sites it is on the one that is lowest at a charge of +1, by 0.03 and 0.16 eV in PBEsol. Its other charges were started only there, and on another site its levels may differ.", "As the Fermi level rises through the gap, the defect's charge goes from +1 to −1. (+1/−1) lies 1.93 eV above the valence-band top and 1.31 eV below the conduction-band bottom. It takes more than one electron at once, but there the charge 0 lies 0.09 eV higher, so near that a negative U isn't shown.", "Counting from the valence-band top, the study from r²SCAN's energies, in the same gap, has (+1/−1) at 1.89 eV.", "At a charge of +1, it has 1 Sn at 2.06 Å and 1 Mg at 2.52 Å, where S had 1 Sn at 2.40 Å and 3 Mg at 2.62 to 2.74 Å (of which 2 Mg are now 2.94 to 3.27 Å away), and lies 0.6 Å off the site. At a charge of −1, it has 2 Mg at 1.96 to 2.00 Å, where S had 1 Sn at 2.40 Å and 3 Mg at 2.62 to 2.74 Å (of which 1 Mg is now 3.92 Å away and 1 Sn is now 2.81 Å away), and lies 1.0 Å off the site.", "HSE06 often makes so wide a gap too narrow, by a few tenths of an eV or, in the widest, by over 2 eV, so levels may lie further from one edge or both than is given, and one just inside the true gap may be missed."], "on_the_method": {"known_error": "Twenty donors' levels were 0.13 eV from measured ones on average, but the eight deeper than 0.1 eV were 0.3 off and the worst 1.2."}}, "run_times": {"this_property": ["Our DFT code, r²SCAN single point (28 atoms, 18 k-points): 11 s on 4 vCPUs (AMD EPYC).", "Our DFT code, HSE06 single point (28 atoms, 18 k-points): 98 s on 32 vCPUs (Intel Xeon).", "Our DFT code, r²SCAN single point with band energies (28 atoms, 32 k-points, bands at 4 k-points): 16 s on 4 vCPUs (AMD EPYC).", "Our DFT code, r²SCAN DFPT Γ-point phonons, permittivity and Born charges with their ground state (28 atoms, 24 k-points, further k-points of its own for the field's response): 2.8 min on 16 vCPUs (AMD EPYC).", "pydefect, finite-size charge corrections, 15 runs: 2 to 3 s each on 4 vCPUs, summing to 33 s.", "Its runs, timed or not, include those on the perfect crystal, and the semilocal search for the defect's structures."]}}